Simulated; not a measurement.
{"fragment": "Ru(cyclo[CCHCHCHCH])Cp", "formula": "RuC10H9", "abbreviations": {"Cp": "cyclopentadienyl, C5H5"}, "face": "Ru(10-15)", "about": "Part of a network of reactions for the thermal atomic layer deposition of Ru on itself. The slab was cut from the crystal at rev-vdW-DF2's lattice (a = 2.711, c = 4.276 Å), and is 7.2 Å thick, with its lowest 50% of atoms held. It has narrow (0001) terraces, between steps of both close-packed sorts. In rev-vdW-DF2's tests of this slab with Cl, CO and an adatom, a finer k-mesh than the energies' moved an energy of adsorption by up to 0.01 eV (0.6%), a wider cell (where the site was the same) by 0.01 eV (0.6%), and more held layers by 0.13 eV (7.0%), where the percentages are of those energies' mean size.", "method": "Plane-wave PAW DFT. rev-vdW-DF2 made the structures and vibrations, from starts that learned potentials proposed, and r²SCAN+rVV10, optB88-vdW and RPBE are single points on those structures. optB88-vdW is close kin to rev-vdW-DF2, so their agreement shows little, and RPBE has no dispersion, so it binds large fragments too weakly. A star marks what is adsorbed. Each fragment is alone in its cell on a clean face, where a film that grows is crowded and rough. Energies are electronic, with no zero-point energy unless they say so. The slab is Ru100, with its lowest 50 atoms held, in a cell of 1.69 nm² by 25 Å, with a dipole correction. Its k-mesh is 2×2 shifted for structures and 2×2 shifted for energies, which are extrapolated from a Gaussian smearing of 0.2 eV. Each energy had a search for lower electronic states. rev-vdW-DF2's also tested for a magnet, and the other methods have spin only where it found one. Free molecules and solids were relaxed in rev-vdW-DF2 too, in cells and meshes of their own, and each method has one cutoff for them and the slab. Atoms count as bonded within 1.22 times the sum of their covalent radii plus 0.1 Å, and hollows of different stacking aren't told apart. Wavenumbers are with the slab held still, so by the reduced mass the stretch of a bond to one of its atoms is too low, by up to about half where that atom is much the lighter.", "search": "The learned potential PET-MAD relaxed 112 starts, which were made by docking it at random sites. It then tried 96 changes to the lowest. Another learned potential relaxed 144 more starts. DFT relaxed 5 of the proposed structures. Its state came from none of those searches' starts, but from a second search or a saddle's descent.", "known_errors": ["Against 9 binding energies of H, O and small molecules on Ru, Rh and Ir, derived from measurements, the mean absolute error was 0.33 eV (29% of the mean size) in rev-vdW-DF2, 0.49 (43%) in r²SCAN+rVV10, 0.33 (29%) in optB88-vdW and 0.29 (25%) in RPBE. In rev-vdW-DF2, all of them were too strong. RPBE's error is mostly that of NH₃ and two alkanes, which it binds too weakly or not at all. In rev-vdW-DF2, 7 differences between them of over 0.2 eV (0.61 on average) were 25% off, and 100% had the right sign. So rev-vdW-DF2 missed our pass mark (0.2 eV and 25%, with differences under 50% off and 85% right in sign). Trends between faces are barely tested. No measured case had a halogen, a precursor or a large ligand, or was on Mo or a compound.", "In all 26 whole reactions that were checked against tabulated enthalpies (of metal halides, carbonyls and RuO₄), all four methods put the way from the gaseous precursor to the film too far uphill, by a mean 1.6 to 1.9 eV a molecule (47% to 57% of the mean size). Their spread doesn't show this error, and how it's shared among the steps is unknown.", "A random 75 early fragments were searched again, about three times as hard and from another seed. In rev-vdW-DF2 that found a state over 0.1 eV lower (3% of a mean formation energy) in 6 of them, by at most 0.8 eV. The larger ones among them had had about 50 to 65 starts on PET-MAD, where later ones have 112."], "first_starts_that_became_something_else_on_PET-MAD": {"Ru(cyclo[CCHCHCHCH])2* + H*": 3, "RuH(cyclo[CCHCHCHCH])2*": 3, "Ru(cyclo[CCHCHCHCH])(cyclo[CCCHCHCH])* + 2 H*": 1, "Ru(CHCHCHCC)(Cp)* + H*": 1, "others": 3}, "formation_energy_eV": {"reaction": "Ru(solid) + 10 CH4(g) → Ru(cyclo[CCHCHCHCH])(Cp)* + 15.5 H2(g)", "rev-vdW-DF2": 8.01, "r²SCAN+rVV10": 9.08, "optB88-vdW": 8.17, "RPBE": 11.55, "range": "3.54 eV, 38% of their mean size (1.07 eV without RPBE)", "signs": "agree"}, "in_rev-vdW-DF2": {"bonded": "Ru to 5 Ru; C to 1 Ru (×8)", "bonds_to_the_slab_Å": {"Ru1–Ru(s)": [2.52, 2.58, 2.61, 2.71, 2.71], "C2–Ru(s)": [2.3], "C4–Ru(s)": [2.16], "C6–Ru(s)": [2.44], "C10–Ru(s)": [2.33], "C12–Ru(s)": [2.21], "C13–Ru(s)": [2.5], "C15–Ru(s)": [2.15], "C19–Ru(s)": [2.14]}, "own_bonds_Å": {"C2–C4": 1.48, "Ru1–C6": 2.49, "C4–C6": 1.46, "Ru1–C8": 2.13, "C6–C8": 1.45, "C2–C10": 1.43, "C8–C10": 1.47, "Ru1–C12": 2.02, "C12–C13": 1.45, "C13–C15": 1.46, "C15–C17": 1.44, "C12–C19": 1.49, "C17–C19": 1.45}, "bader_charge_e": -0.62, "bader_charges_e": {"Ru1": 0.33, "C2": -0.12, "C4": -0.13, "C6": -0.14, "C8": -0.13, "C10": -0.11, "C12": -0.27, "C13": -0.13, "C15": -0.14, "C17": -0.12, "C19": -0.15}, "work_function_eV": {"clean": 4.87, "with_it": 4.25}, "d_band_centre_of_the_bonded_atoms_when_clean_eV": -1.44, "largest_move_of_a_slab_atom_Å": 0.16, "wavenumbers_cm-1": "65 80 100 105 118 157 174 188 212 264 274 282 283 371 392 577 585 597 603 693 717 730 737 756 761 763 769 774 818 837 858 862 922 936 943 955 984 1010 1017 1019 1032 1099 1211 1223 1251 1262 1276 1300 1330 1334 1357 3043 3053 3073 3073 3074 3094 3110 3116 3120", "poses_and_their_eV_above_it_on_the_structures_mesh": [["Ru to 5 Ru; C to 1 Ru (×8)", 0.0], ["Ru to 5 Ru; C to 1 Ru (×5); C to 2 Ru", 0.12], ["Ru to 5 Ru; C to 2 Ru (×2); C to 1 Ru (×3); H to 1 Ru", 0.31], ["Ru to 5 Ru; C to 2 Ru (×2); H to 1 Ru (×2); C to 1 Ru (×5)", 0.41], ["Ru to 5 Ru; C to 1 Ru (×5)", 0.53]], "structure_Å": "Ru1 0.00 0.00 0.76; C2 2.48 2.06 2.04; H3 3.12 2.94 2.15; C4 3.00 0.68 2.04; H5 4.03 0.45 2.31; C6 1.88 -0.18 2.38; H7 1.99 -1.21 2.73; C8 0.71 0.64 2.67; H9 -0.03 0.38 3.42; C10 1.10 2.03 2.40; H11 0.54 2.89 2.76; C12 -1.91 0.18 1.40; C13 -2.76 1.35 1.47; H14 -2.38 2.38 1.52; C15 -4.09 0.96 1.90; H16 -4.80 1.62 2.40; C17 -4.09 -0.48 2.03; H18 -4.90 -1.05 2.47; C19 -2.75 -0.98 1.82; H20 -2.34 -1.84 2.36; Ru(s) 0.62 0.41 -1.64; Ru(s) -2.04 0.56 -0.78; Ru(s) -0.69 -1.90 -0.84; Ru(s) 1.29 2.29 0.09; Ru(s) 2.61 -0.08 0.05; Ru(s) -4.66 0.70 -0.16; Ru(s) -3.29 -1.70 -0.12"}, "notes_on_the_results": {"doubts": ["It has a ring that lies on the slab, and holds its Ru by only one carbon, so it's well on the way to splitting."]}, "run_times": ["a search for a fragment's poses with the learned potential PET-MAD (120 atoms): 1,267 s on 16 vCPUs (Intel Xeon).", "relaxations with a learned potential, and not DFT (120 atoms): 40 s on one shared H100.", "rev-vdW-DF2 relaxation of a slab, 6 runs (100 to 120 atoms): 60 to 936 s each on 16 vCPUs (AMD EPYC, Intel Xeon).", "rev-vdW-DF2 single point on a slab, with a search for lower electronic states, 3 runs (100 to 120 atoms): 44 to 1,976 s each on 16 vCPUs (AMD EPYC, Intel Xeon).", "r²SCAN+rVV10 single point on a slab, with a search for lower electronic states, 2 runs (100 to 120 atoms): 226 to 1,154 s each on 16 vCPUs (AMD EPYC, Intel Xeon).", "optB88-vdW single point on a slab, with a search for lower electronic states, 2 runs (100 to 120 atoms): 54 to 82 s each on 16 vCPUs (AMD EPYC).", "RPBE single point on a slab, with a search for lower electronic states, 2 runs (100 to 120 atoms): 59 to 75 s each on 16 vCPUs (AMD EPYC, Intel Xeon).", "rev-vdW-DF2 force constants of an adsorbate by finite differences in the DFT code, 4 runs (120 atoms): 1,133 to 2,396 s each on 16 vCPUs (AMD EPYC, Intel Xeon)."]}